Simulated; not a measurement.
{"formula": "LiThF5", "space_group": "I4_1/a", "property": "band gap under pressure", "method": {"name": "r²SCAN, from cells of slightly less and more volume with the shape and atoms relaxed, at 0 K", "program": "dft", "known_error": "In our tests of r²SCAN on nine mostly stiff crystals without moments, the gap's dE/d ln V was on average 1.0 eV from the measured one and its dE/dP 7 meV per GPa, though a soft crystal's error per GPa can be many times that."}, "notes": ["The slopes leave out spin–orbit coupling, which can change them.", "The remaining notes are on the crystal's structure and ground state.", "The gap of a halide in r²SCAN is typically 25 to 35% too narrow, by our tests.", "With spin–orbit coupling a gap in r²SCAN is usually too narrow, so it needn't be nearer the real one than the gap without."], "caution": "The crystal's structure or ground state is in some doubt; see the notes after the results.", "structure": {"origin_choice": 2, "cell": {"a": 15.12, "c": 6.59}, "sites": [["Li", "16f", 0.0593, 0.1704, 0.274], ["Th", "16f", 0.0605, 0.0564, 0.75], ["F", "16f", 0.0377, 0.0533, 0.3755], ["F", "16f", 0.0498, 0.1731, 0.9822], ["F", "16f", 0.0657, 0.3564, 0.6747], ["F", "16f", 0.0691, 0.4535, 0.9925], ["F", "16f", 0.1572, 0.4524, 0.3846]], "relaxed_in": "r²SCAN", "starting_structure": "a calculated one from the Materials Project"}, "values": {"gap_slope_with_pressure_meV_per_GPa": 43.2, "gap_slope_with_log_volume_eV": -3.56, "least_direct_gap_slope_with_log_volume_eV": -3.4, "hydrostatic_bulk_modulus_GPa": 82.6}, "ground_state": {"method": "r²SCAN", "program": "dft", "energy_above_hull_meV_per_atom": 0, "band_gap_eV": 7.38, "band_gap_with_spin_orbit_eV": 7.18, "magnetic_order": "none"}, "notes_on_the_results": {"notes": ["With 2% less and more volume (steps of 0.02 in ln V), and the shape and atoms relaxed, the pressure changes by +1.72 and −1.58 GPa, which is a bulk modulus of 82.6 GPa. Each 1% of volume changes a by 0.33% and c by 0.33%.", "The r²SCAN gap changes by +70 meV when squeezed and by −72 meV when stretched, so dE/d ln V is −3.56 eV and dE/dP is 43.2 meV per GPa.", "The least direct gap changes by +66 meV when squeezed and by −70 meV when stretched, so its dE/d ln V is −3.40 eV and its dE/dP is 41.2 meV per GPa.", "The remaining notes are on the crystal's structure and ground state.", "The ground state's band edges weren't searched for again with spin–orbit coupling, so its gap with that may be too wide."]}, "run_times": {"this_property": ["r²SCAN relaxation in a fixed cell, 5 runs (56 atoms, 48 k-points): from 18 s (3 steps) to 41 s (5 steps) on 16 vCPUs, summing to 2.3 min.", "r²SCAN single point with band energies, 3 runs (56 atoms, 24 k-points, bands at 15 k-points): 19 to 36 s each on 16 vCPUs, summing to 85 s.", "Together these used 59 vCPU-minutes."]}}